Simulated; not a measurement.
{"formula": "RuIrZnSn", "space_group": "F-43m", "property": "plasma frequency and Fermi velocity", "method": {"name": "r²SCAN", "program": "The DFT code and BoltzTraP2 26.3.1", "known_error": "In our tests on 28 metals, its plasma frequencies missed the measured ones by 13% in the median and were mostly too high, most of all in the magnets Fe and FeSn, at 1.7 and 2.6 times the measured."}, "notes": ["BoltzTraP2 interpolated the bands from 120 irreducible k-points. The sums over the Fermi surface are at 300 K, without spin–orbit coupling. The plasma frequency is Drude's, unscreened. All electrons are taken to have one mean free path λ, which isn't calculated. Correlations that make electrons heavier are left out."], "values": {"plasma_frequency_eV": 6.14, "rms_fermi_velocity_1e5_m_per_s": 9.2, "resistivity_times_mean_free_path_1e-16_ohm_m2": 12.1}, "structure": {"cell": {"a": 6.215}, "sites": [["Ru", "4a", 0, 0, 0], ["Ir", "4b", 0.5, 0.5, 0.5], ["Zn", "4c", 0.25, 0.25, 0.25], ["Sn", "4d", 0.75, 0.75, 0.75]], "relaxed_in": "r²SCAN", "starting_structure": "a calculated one from the Alexandria database"}, "ground_state": {"method": "r²SCAN", "program": "dft", "energy_above_hull_meV_per_atom": 38, "magnetic_order": "none"}, "notes_on_the_results": {"notes": ["On their own k-mesh, these sums have 0.26 states per eV and atom at the Fermi level."]}, "run_times": {"this_property": ["r²SCAN single point with band energies, 3 runs (4 atoms, 9×9×9 k-mesh): from 4 s (bands at 56 k-points) to 17 s (bands at 320 k-points) on 4 vCPUs (AMD EPYC), summing to 26 s.", "BoltzTraP2, band interpolation and Boltzmann transport, 2 runs (4 atoms, 6 bands): 10 s (56 irreducible k-points) and 12 s (120 irreducible k-points) on 4 vCPUs (AMD EPYC).", "Together these used 3.2 vCPU-minutes."]}}